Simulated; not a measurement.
{"formula": "Sr2SnS3F2", "space_group": "Pnma", "property": "the gap and the moments in a hybrid functional", "method": {"name": "a hybrid functional, starting from the crystal as relaxed in r²SCAN", "program": "dft", "settings": {"hybrid": "B3LYP"}, "run_in": "B3LYP", "as_run": ["The DFT code calculated the crystal as relaxed in r²SCAN, with no atom moved, in B3LYP, which has 20% exact exchange at every range, with parameters fitted to molecules."], "in_general": "Bands and any moments are made self-consistent in the hybrid from the ground state's magnetic order, with atoms held and without spin–orbit coupling. The less a crystal screens, the more exact exchange it needs. In our tests against 125 nonmagnetic solids' measured gaps, HSE06 was mostly nearer where PBE0 gave under 5 eV, which averaged 0.5 too wide. PBE0 was nearer above. Beyond 6.5 eV both fell short. The DFT code gives the levels and the moments, and our own scripts find the band edges among them."}, "notes": ["The DFT code calculated the crystal as relaxed in r²SCAN, with no atom moved, in B3LYP, which has 20% exact exchange at every range, with parameters fitted to molecules."], "structure": {"cell": {"a": 5.967, "b": 18.898, "c": 5.975}, "sites": [["Sr", "8d", 0.2469, 0.073, -0.0024], ["Sn", "4c", 0.343, 0.25, 0.5727], ["S", "4c", 0.2511, 0.25, -0.0238], ["S", "8d", 0.2571, 0.6326, -0.0137], ["F", "8d", 0.0008, 0.4997, 0.2525]], "relaxed_in": "r²SCAN", "starting_structure": "a measured one from the Crystallography Open Database"}, "values": {"band_gap_by_B3LYP_in_eV": 3.52}, "notes_on_the_results": {"notes": ["Band gap (B3LYP): 3.52 eV, direct, at Γ. r²SCAN's own gap is 2.53 eV, and direct."]}, "run_times": {"this_calculation": ["B3LYP single point with band energies (32 atoms, 18 k-points, bands at 6 k-points): 43 s on 32 vCPUs (AMD EPYC)."]}}